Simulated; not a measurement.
{"formula": "La3AuN", "space_group": "Ima2", "property": "orbital make-up of the electronic states", "method": {"name": "r²SCAN+rVV10, with Löwdin's projections of the states", "program": "our DFT code", "known_error": "In our tests on 61 crystals, our DFT code and VASP agreed within 0.05 eV on a centre and 1 point on a share nine times in ten, but another choice of orbitals often changes a share by 10 to 60% of itself, and typically moves a centre by 0.1 eV, or by 0.3 for an early metal's d and 0.7 for a metal's p."}, "notes": ["Our DFT code projects the states on free atoms' orbitals, made orthogonal by Löwdin's method, and our own script averages over energy, so counts and shares are approximate.", "A shell's centre is the mean energy of the middle 80% of its filled states, over all its element's atoms, and its marks are the means around their 10% and 90% points. Its count includes its share of the bonds, so a formally empty shell has one too.", "What a shell has below the lowest energy that is counted, as in the 2s bands of N, O and F, is left out, so its count can be short.", "Energies are from the Fermi level, and states are counted down to −12 eV. A shell may have gaps between its marks, so its centre is a mean and needn't be a level. Weight in a distant band can pull a mark far out, and the centre too.", "Densities of states are of both spins, and are converged to about 5%, except beside narrow peaks and in dips. Those at the Fermi level are averaged over about 0.1 eV, so beside a steep edge they take in its tail.", "The rest of the states lies in shells that aren't named, such as most elements' outer s, or in no orbital, as between the atoms. Most metals' empty p shells aren't projected on, so their neighbours' counts and shares take in part of that weight.", "The d shell of La is wide enough to take in part of the neighbours' states, so its weight in the filled states and at the Fermi level can be too high.", "The f shell of La is empty in the free atom, so its count is mixed in from other states, and its weight in the filled states and at the Fermi level depends much on the projection.", "These states are calculated without spin–orbit coupling, which would split Au 5d."], "caution": "The crystal's structure or ground state is in some doubt; see the notes after the results.", "structure": {"cell": {"a": 10.048, "b": 7.062, "c": 7.159}, "sites": [["La", "4b", 0.25, 0.0999, 0], ["La", "8c", 0.0509, 0.7448, 0.2326], ["Au", "4b", 0.25, 0.5195, 0.9758], ["N", "4a", 0, 0, 0.9862]], "relaxed_in": "r²SCAN+rVV10", "starting_structure": "a calculated one from the Alexandria database"}, "values": {"filled_shells": {"La 5d": {"electrons_per_atom": 2.0, "centre_eV": -1.86, "lower_mark_eV": -4.5, "upper_mark_eV": -0.2}, "La 4f": {"electrons_per_atom": 0.2, "centre_eV": -2.15, "lower_mark_eV": -4.4, "upper_mark_eV": -0.2}, "Au 5d": {"electrons_per_atom": 9.5, "centre_eV": -4.73, "lower_mark_eV": -4.9, "upper_mark_eV": -4.5}, "N 2p": {"electrons_per_atom": 3.9, "centre_eV": -3.04, "lower_mark_eV": -3.9, "upper_mark_eV": -2.2}}, "states_at_the_fermi_level_per_eV_per_atom": 0.65, "mean_states_per_eV_per_atom_in_ranges_from_the_fermi_level": {"−1.5 to 0 eV": 0.65, "−0.3 to 0 eV": 0.78, "0 to 0.3 eV": 0.55, "0 to 1.5 eV": 0.88}, "shares_at_the_fermi_level_percent": {"La 5d": 71, "La 4f": 6, "Au 5d": 3, "N 2p": 2, "the rest": 18}, "states_at_the_fermi_level_per_eV_per_atom_of_its_element": {"La 5d": 0.77, "La 4f": 0.065, "Au 5d": 0.1, "N 2p": 0.057}}, "ground_state": {"method": "r²SCAN+rVV10", "program": "our DFT code", "energy_above_hull_meV_per_atom": 20, "magnetic_order": "none"}, "notes_on_the_results": {"notes": ["Within 1.5 eV of the Fermi level the density of states, per eV and atom and averaged over about 0.1 eV, is highest (1.31) at +1.45 eV. Within 1.5 eV of the Fermi level it is lowest (0.19) at the lower end of that range.", "The remaining notes are on the crystal's structure and ground state.", "The crystal lies 20 meV per atom above another structure of this formula, one from OQMD in space group Pnma."]}, "run_times": {"this_property": ["Our DFT code, r²SCAN+rVV10 single point with density of states (10 atoms, 6×6×6 k-mesh, 12×12×12 k-mesh for the density of states): 85 s on 16 vCPUs (Intel Xeon)."]}}